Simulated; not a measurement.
{"formula": "LaBiOSe2", "space_group": "P4/nmm", "property": "effective masses", "method": {"name": "r²SCAN+rVV10 without spin–orbit coupling or phonons, as the bare bands' conductivity masses, averaged over each edge's carriers at 300 K", "program": "The DFT code and BoltzTraP2 26.3.1", "known_error": "In our tests on two lead chalcogenides, of whose gaps spin–orbit coupling takes much, masses without it were about four times the measured ones or more."}, "notes": ["A carrier's mass is the harmonic mean over directions.", "The distance to the next band is the least at one k-point, among the states within 0.1 eV of the edge.", "Coordinates of k are in the reciprocal axes of the conventional cell.", "The remaining notes are on the crystal's structure and ground state.", "The ground state's two gaps alone don't show whether spin–orbit coupling has inverted the bands.", "Without spin–orbit coupling, the gap in r²SCAN+rVV10 of a compound of Pb, Bi or Po can be far wider than the real one, as it is in PbTe and Bi₂Te₃.", "With spin–orbit coupling a gap in r²SCAN+rVV10 is usually too narrow, unless the bands are inverted, so it needn't be nearer the real one than the gap without."], "caution": "Some of these results are doubtful; see the notes after them.", "values": {"electron_mass_mₑ": 0.19, "electron_masses_by_direction_mₑ": {"in the ab plane": 0.13, "along c": 7.8}, "electron_density_of_states_mass_mₑ": 0.9, "effective_density_of_conduction_states_at_300_K_per_cm3": 2.2e+19, "conduction_bottom_at": "near k = (0.47, 0, 0.02)", "distance_to_the_next_conduction_band_eV": 0.0, "hole_mass_mₑ": 0.23, "hole_masses_by_direction_mₑ": {"in the ab plane": 0.15, "along c": 21}, "hole_density_of_states_mass_mₑ": 1.2, "effective_density_of_valence_states_at_300_K_per_cm3": 3.3e+19, "valence_top_at": "near k = (0.47, 0, 0.02)", "distance_to_the_next_valence_band_eV": 0.0}, "structure": {"origin_choice": 2, "cell": {"a": 4.122, "c": 14.644}, "sites": [["La", "2c", 0.25, 0.25, 0.0829], ["Bi", "2c", 0.25, 0.25, 0.6328], ["O", "2a", 0.75, 0.25, 0], ["Se", "2c", 0.25, 0.25, 0.3978], ["Se", "2c", 0.25, 0.25, 0.8121]], "relaxed_in": "r²SCAN+rVV10", "starting_structure": "a calculated one from the Materials Project"}, "ground_state": {"method": "r²SCAN+rVV10", "program": "dft", "energy_above_hull_meV_per_atom": 0, "magnetic_order": "none"}, "notes_on_the_results": {"notes": ["Spin–orbit coupling, which is left out, takes much of HSE06's gap, so the real masses may be far from these, and even several times lighter.", "Spin–orbit coupling may invert these bands, which would make these masses false.", "A check of the slopes at some points suggests that the interpolation makes the electrons about 8% too light."]}, "run_times": {"this_property": ["r²SCAN+rVV10 single point with band energies, 2 runs (10 atoms, 128 k-points): 8 s (bands at 2 k-points) and 30 s (bands at 30 k-points) on 4 vCPUs (AMD EPYC).", "r²SCAN+rVV10 single point with band energies, 5 runs (10 atoms, 128 k-points): from 10 s (bands at 126 k-points) to 23 s (bands at 243 k-points) on 16 vCPUs, summing to 78 s.", "BoltzTraP2, band interpolation and Boltzmann transport (10 atoms, 8 bands, 627 irreducible k-points): 9 s on 4 vCPUs (AMD EPYC).", "Together these used 24 vCPU-minutes."]}}